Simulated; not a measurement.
{"formula": "Ba6Te5Se", "space_group": "C2/m", "property": "Bader charges", "method": {"name": "r²SCAN+rVV10, with Bader's analysis of the density", "program": "our DFT code", "known_error": "In our tests on over 100 crystals, our DFT code's and VASP's mean charges of an element differed by 0.01 e in the median, and by about 0.3 e at most, in perchlorates, where our DFT code's match a calculation with all the electrons."}, "notes": ["A Bader charge is not an oxidation state: in a salt it's usually smaller, and in an alloy it also counts how the atoms share the space.", "Our own script averages the atoms' charges, and gives any maximum of the density on a bond between two like atoms of a non-metal or metalloid to those atoms.", "The values leave out spin–orbit coupling.", "The remaining notes are on the crystal's structure and ground state.", "The gap in r²SCAN+rVV10 is typically 20 to 30% too narrow, by our tests.", "With spin–orbit coupling a gap in r²SCAN+rVV10 is usually too narrow, so it needn't be nearer the real one than the gap without."], "values": {"mean_charges_e": {"Ba": 1.42, "Te": -1.41, "Se": -1.46}, "mean_basin_volumes_Å3": {"Ba": 29.6, "Te": 55.7, "Se": 47.0}}, "structure": {"cell": {"a": 8.513, "b": 14.741, "c": 8.51, "beta": 109.49}, "sites": [["Ba", "4i", 0.2583, 0, 0.745], ["Ba", "8j", 0.2434, 0.3381, 0.7448], ["Te", "2a", 0, 0, 0], ["Te", "4g", 0, 0.3308, 0], ["Te", "4h", 0, 0.1664, 0.5], ["Se", "2d", 0, 0.5, 0.5]], "relaxed_in": "r²SCAN+rVV10", "starting_structure": "a calculated one from the Alexandria database"}, "ground_state": {"method": "r²SCAN+rVV10", "program": "our DFT code", "energy_above_hull_meV_per_atom": 9, "magnetic_order": "none"}, "run_times": {"this_property": ["Our DFT code, r²SCAN+rVV10 single point with Bader charges (12 atoms, 100 k-points): 19 s on 16 vCPUs (AMD EPYC)."]}}